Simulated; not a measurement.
{"formula": "Y2HfPt3Si4", "space_group": "P-4m2", "property": "relaxed structure and formation energy", "method": {"name": "r²SCAN", "program": "dft", "known_error": "On alloys and other crystals with few anions or none in our tests, it missed measured formation enthalpies by 0.05 eV per atom and volumes by 1.5% on average. Its competing phases and elements may have used any of our builds. Put on one zero, their energies agreed within 0.13 meV per atom in nine of ten, but about one magnetic run in fifty ended in another state."}, "notes": ["A learned potential took the relaxation's first steps, and DFT finished it. No distortion of lower symmetry was looked for, except any that an order of spins or orbitals brings, so the crystal may be unstable against one.", "The values with spin–orbit coupling rest on a further run, with no atom moved. All the others leave it out.", "The hull is built from a list of measured and predicted phases of these elements, in the same method. Most of those were relaxed by a learned potential and then loosely by DFT, which in a few left the potential's cell as it was.", "In our tests the cohesive energies of 22 transition metals missed by 0.4 eV per atom on average, and a compound carries its elements' errors in proportion.", "The states at the Fermi level are averaged over about 0.1 eV.", "A label such as Pt1 counts that element's sites, in the structure's order.", "The formation energy is relative to hcp Y (ferromagnetic in r²SCAN, unlike the real metal; the moments lower that metal by about 40 meV per Y atom), hcp Hf, fcc Pt and diamond Si.", "Our list of phases has no other structure of this formula, so none was compared."], "structure": {"cell": {"a": 4.137, "c": 10.549}, "sites": [["Y", "2g", 0, 0.5, 0.2627], ["Hf", "1a", 0, 0, 0], ["Pt", "1b", 0.5, 0.5, 0], ["Pt", "2g", 0, 0.5, 0.618], ["Si", "1c", 0.5, 0.5, 0.5], ["Si", "1d", 0, 0, 0.5], ["Si", "2g", 0, 0.5, 0.8461]], "relaxed_in": "r²SCAN", "before_relaxation": {"source": "a calculated one from the Alexandria database", "space_group": "P-4m2", "cell": {"a": 4.159, "c": 10.576}, "sites": [["Y", "2g", 0, 0.5, 0.262], ["Hf", "1a", 0, 0, 0], ["Pt", "1b", 0.5, 0.5, 0], ["Pt", "2g", 0, 0.5, 0.6181], ["Si", "1c", 0.5, 0.5, 0.5], ["Si", "1d", 0, 0, 0.5], ["Si", "2g", 0, 0.5, 0.8462]]}}, "values": {"formation_energy_eV_per_atom": -1.08, "energy_above_hull_meV_per_atom": 81, "cohesive_energy_eV_per_atom": 6.11, "band_gap_eV": 0.0, "states_at_fermi_level_per_eV_per_atom": 0.32, "unenhanced_sommerfeld_coefficient_mJ_per_K2_per_mol_of_atoms": 0.76, "density_g_per_cm3": 9.7, "volume_Å3_per_atom": 18.05, "magnetic_order": "none", "formation_energy_with_spin_orbit_eV_per_atom": -1.078, "band_gap_with_spin_orbit_eV": 0.0, "states_at_fermi_level_with_spin_orbit_per_eV_per_atom": 0.33, "dimensions_of_bonding": 3, "is_polar": false, "nearest_neighbours_Å": {"Pt–Si": 2.41, "Hf–Si": 2.63, "Y–Si": 3.14}, "neighbours": {"Y": "8 Si (4 at 3.14 and 4 at 3.25 Å), 6 Pt (4 at 3.18 and 2 at 3.46 Å) and 2 Hf at 3.46 Å", "Hf": "4 Si at 2.63 Å, 4 Pt at 2.93 Å and 4 Y at 3.46 Å", "Pt1": "4 Si at 2.63 Å, 4 Hf at 2.93 Å and 4 Y at 3.46 Å", "Pt2": "5 Si at 2.41 Å and 4 Y at 3.18 Å", "Si1 and Si2": "4 Pt at 2.41 Å, 4 Si at 2.93 Å and 4 Y at 3.25 Å", "Si3": "3 Pt (1 at 2.41 and 2 at 2.63 Å), 2 Hf at 2.63 Å and 4 Y at 3.14 Å"}, "shortest_distances_of_other_pairs_Å": {"Pt–Pt": 3.84}, "lowest_mixture_of_other_formulas": [{"formula": "HfPtSi", "space_group": "Pnma", "share_of_atoms": 0.3, "formation_energy_eV_per_atom": -1.163, "structure_is_from": "the Materials Project"}, {"formula": "Y2PtSi3", "space_group": "P6/mmm", "share_of_atoms": 0.3, "formation_energy_eV_per_atom": -1.089, "structure_is_by_analogy": true}, {"formula": "YPt2Si2", "space_group": "P4/nmm", "share_of_atoms": 0.25, "formation_energy_eV_per_atom": -1.167, "structure_is_from": "the Materials Project"}, {"formula": "YPtSi", "space_group": "Pmmn", "share_of_atoms": 0.15, "formation_energy_eV_per_atom": -1.292, "structure_is_by_analogy": true}], "energy_above_that_mixture_meV_per_atom": 81}, "notes_on_the_results": {"notes": ["No lower state came from starting with parallel spins."]}, "run_times": {"relaxation_and_ground_state": ["The learned potential PET-MAD, first guess at the structure, which DFT may not use (10 atoms): 13 s on 4 vCPUs (AMD EPYC).", "r²SCAN single point, 5 runs (10 atoms): from 11 s (196 k-points, light settings) to 21 s (486 k-points) on 4 vCPUs (AMD EPYC), summing to 86 s.", "r²SCAN relaxation (10 atoms, 200 k-points, 5 steps): 27 s on 4 vCPUs (AMD EPYC).", "r²SCAN single point with band energies (10 atoms, 256 k-points, bands at 126 k-points): 12 s on 16 vCPUs (AMD EPYC).", "r²SCAN single point with density of states (10 atoms, 147 k-points, 1,176-point k-mesh for the density of states): 16 s on 4 vCPUs (AMD EPYC).", "r²SCAN+SOC single point with density of states (10 atoms, 147 k-points, 1,176-point k-mesh for the density of states): 28 s on 16 vCPUs (AMD EPYC).", "Together these used 20 vCPU-minutes."]}}